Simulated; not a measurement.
{"formula": "Tl3Cu2HgF9", "space_group": "P-3m1", "property": "relaxed structure and formation energy", "method": {"name": "r²SCAN", "program": "our DFT code", "known_error": "On oxides and halides in our tests, it missed measured formation enthalpies by 0.07 eV per atom and volumes by 1% on average. Its competing phases and elements may have used any of our builds. Put on one zero, their energies agreed within 0.13 meV per atom in nine of ten, but about one magnetic run in fifty ended in another state."}, "notes": ["A learned potential took the relaxation's first steps, and DFT finished it. No distortion of lower symmetry was looked for, except any that an order of spins or orbitals brings, so the crystal may be unstable against one.", "The values with spin–orbit coupling rest on a further run, with no atom moved and the spins started along c. All the others leave it out. In our tests on six compounds, our DFT code and VASP differed by 0.01 eV per atom on average in the coupling's effect on the formation energy.", "The hull is built from a list of measured and predicted phases of these elements, in the same method. Most of those were relaxed by a learned potential and then loosely by DFT, which in a few left the potential's cell as it was.", "In our tests the cohesive energies of 22 transition metals missed by 0.4 eV per atom on average, and a compound carries its elements' errors in proportion.", "Without spin–orbit coupling, which lowers free atoms of Tl, Pb, Bi and Po, the cohesive energy is too high.", "The states at the Fermi level are averaged over about 0.1 eV.", "A label such as Tl1 counts that element's sites, in the structure's order.", "The formation energy is relative to hcp Tl, fcc Cu, solid Hg and F₂ molecules.", "Our list of phases has no other structure of this formula, so none was compared.", "Without a U, r²SCAN can turn an insulating oxide or halide with moments into a metal.", "r²SCAN can give a metal moments that are too large, or that the real one lacks, and can choose the wrong order."], "caution": "Some of these results are doubtful; see the notes after them.", "structure": {"cell": {"a": 5.934, "c": 7.389}, "sites": [["Tl", "1a", 0, 0, 0], ["Tl", "2d", "1/3", "2/3", 0.3294], ["Cu", "2d", "1/3", "2/3", 0.8509], ["Hg", "1b", 0, 0, 0.5], ["F", "3e", 0.5, 0, 0], ["F", "6i", 0.1769, 0.8231, 0.6899]], "relaxed_in": "r²SCAN", "before_relaxation": {"source": "a calculated one from the Alexandria database", "space_group": "P-3m1", "cell": {"a": 6.041, "c": 7.509}, "sites": [["Tl", "1a", 0, 0, 0], ["Tl", "2d", "1/3", "2/3", 0.3268], ["Cu", "2d", "1/3", "2/3", 0.8494], ["Hg", "1b", 0, 0, 0.5], ["F", "3e", 0.5, 0, 0], ["F", "6i", 0.1768, 0.8232, 0.6889]]}}, "values": {"formation_energy_eV_per_atom": -1.826, "energy_above_hull_meV_per_atom": 32, "cohesive_energy_eV_per_atom": 3.32, "band_gap_eV": 0.0, "states_at_fermi_level_per_eV_per_atom": 0.13, "unenhanced_sommerfeld_coefficient_mJ_per_K2_per_mol_of_atoms": 0.31, "density_g_per_cm3": 8.19, "volume_Å3_per_atom": 15.02, "magnetic_order": "ferromagnetic", "kind_of_order_is_decided_in_this_method": true, "net_moment_μB_per_formula_unit": 2.0, "formation_energy_with_spin_orbit_eV_per_atom": -1.783, "band_gap_with_spin_orbit_eV": 0.0, "states_at_fermi_level_with_spin_orbit_per_eV_per_atom": 0.14, "dimensions_of_bonding": 3, "is_polar": false, "nearest_neighbours_Å": {"Cu–F": 2.0, "Hg–F": 2.3, "Tl–F": 2.93}, "neighbours": {"Tl1": "12 F (6 at 2.93 and 6 at 2.97 Å) [TlF₁₂ cuboctahedron]", "Tl2": "12 F (6 at 2.97, 3 at 2.98 and 3 at 3.11 Å) [TlF₁₂ cuboctahedron]", "Cu": "6 F (3 at 2.00 and 3 at 2.04 Å) [CuF₆ octahedron]", "Hg": "6 F at 2.30 Å [HgF₆ octahedron, angles 87 to 93°]", "F1": "2 Cu at 2.04 Å (180° apart) and 4 Tl (2 at 2.97 and 2 at 2.98 Å)", "F2": "1 Cu at 2.00 Å, 1 Hg at 2.30 Å (Cu–F–Hg 179°) and 4 Tl (1 at 2.93, 2 at 2.97 and 1 at 3.11 Å)"}, "shortest_distances_of_other_pairs_Å": {"Tl–Cu": 3.54, "Tl–Hg": 3.65}, "lowest_mixture_of_other_formulas": [{"formula": "TlCuF3", "space_group": "I4/mcm", "share_of_atoms": 0.667, "formation_energy_eV_per_atom": -1.91, "structure_is_from": "our own calculations"}, {"formula": "Tl3F5", "space_group": "Pnma", "share_of_atoms": 0.178, "formation_energy_eV_per_atom": -2.007, "structure_is_from": "Alexandria"}, {"formula": "HgF", "space_group": "I4/mmm", "share_of_atoms": 0.089, "formation_energy_eV_per_atom": -1.358, "structure_is_from": "the Materials Project"}, {"formula": "HgF2", "space_group": "Fm-3m", "share_of_atoms": 0.067, "formation_energy_eV_per_atom": -1.614, "structure_is_from": "the Materials Project"}], "energy_above_that_mixture_meV_per_atom": 32}, "notes_on_the_results": {"notes": ["Through its 12 F, Tl1 shares faces with 6 Tl, 6 Cu and 2 Hg, and corners with 12 Tl. Through its 12 F, Tl2 shares faces with 6 Tl, 5 Cu and 3 Hg, and corners with 12 Tl. Through its 6 F, Cu shares faces with 8 Tl, and corners with 3 Cu (Cu–F–Cu 180°) and 3 Hg. Through its 6 F, Hg shares faces with 8 Tl, and corners with 6 Cu.", "The Cu ions lie on a symmetry axis and, by a rough count from the net moment, may have their d level partly filled, and no run started from a Jahn–Teller distortion that alternates from ion to ion. So r²SCAN could have missed a gap that needs such a distortion, or an order of the orbitals or charges.", "Its Fermi level lies about 0.8 eV below a gap of about 1.3 eV, with 2 holes between them for every 15 atoms."]}, "run_times": {"relaxation_and_ground_state": ["The learned potential PET-MAD, first guess at the structure, which DFT may not use (15 atoms): 14 s on 4 vCPUs (AMD EPYC).", "Our DFT code, r²SCAN single point, 4 runs (15 atoms): from 13 s (48 k-points, spin-polarised) to 29 s (144 k-points, spin-polarised, light settings) on 4 vCPUs (Intel Xeon), summing to 75 s.", "Our DFT code, r²SCAN single point, 9 runs (spin-polarised): from 6 s (30 atoms, 72 k-points, light settings) to 32 s (60 atoms, 96 k-points, light settings) on 16 vCPUs, summing to 2.9 min.", "Our DFT code, r²SCAN relaxation, 8 runs (spin-polarised): from 11 s (15 atoms, 240 k-points, 6 steps) to 5.8 min (60 atoms, 54 k-points, 6 steps) on 16 vCPUs, summing to 19 min.", "Our DFT code, r²SCAN single point with band energies, 3 runs (15 atoms, 576 k-points, spin-polarised): from 19 s (bands at 19 k-points) to 25 s (bands at 41 k-points) on 16 vCPUs (Intel Xeon), summing to 69 s.", "Our DFT code, r²SCAN single point with density of states (15 atoms, 100 k-points, 800-point k-mesh for the density of states, spin-polarised): 21 s on 16 vCPUs (Intel Xeon).", "Our DFT code, r²SCAN+SOC single point with density of states (15 atoms, 100 k-points, 800-point k-mesh for the density of states): 25 s on 16 vCPUs (AMD EPYC).", "Together these used 6.4 vCPU-hours."]}}